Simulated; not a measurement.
{"material": "amorphous Ti₇₉Ta₂₁ oxide", "nominal_atomic_percent": {"O": 67.79, "Ta": 6.76, "Ti": 25.44}, "how_its_cells_were_made": "The learned potential PET-MAD-S 1.6 cooled 6 melts of about 99 atoms (starting temperature 2800 to 3300 K) at 61 to 73 K/ps, with its pressure corrected to DFT's, to 45% of their starting temperature, and then to 300 K in a few ps. VASP, in r²SCAN+rVV10 without spin, then relaxed each glass's atoms and volume at 0 K. Springs kept the hot anions from pairing. So fast a quench leaves more disorder than a real glass has, and the composition may really crystallise or unmix.", "cell": "Number 3 of 6. One cell's values scatter about the glass's.", "atoms_in_the_cell": {"O": 67, "Ta": 6, "Ti": 26}, "structure": {"method": "A learned potential's quench, last relaxed in r²SCAN+rVV10 by our DFT code.", "cubic_cell_side_angstrom": 10.417, "positions_angstrom": {"O": [[10.31, 5.12, 1.76], [8.73, 1.69, 5.07], [3.1, 4.49, 10.03], [10.18, 0.93, 0.5], [5.02, 0.34, 0.32], [10.18, 3.68, 6.64], [0.7, 0.6, 5.81], [0.2, 3.46, 10.4], [4.02, 8.65, 2.65], [0.85, 2.27, 8.21], [8.3, 6.6, 10.35], [0.69, 6.65, 0.2], [2.96, 0.99, 8.96], [0.99, 9.4, 9.42], [8.85, 6.48, 5.77], [2.77, 6.01, 1.86], [1.03, 6.7, 6.39], [6.2, 8.11, 4.73], [10.28, 5.14, 4.53], [4.32, 0.8, 2.61], [1.87, 8.77, 1.56], [7.42, 3.34, 6.61], [3.58, 3.42, 3.98], [6.59, 6.61, 6.69], [4.12, 3.0, 1.5], [5.5, 1.93, 5.5], [0.96, 2.76, 4.52], [7.91, 4.02, 1.2], [7.7, 9.54, 10.1], [4.86, 2.71, 7.94], [0.56, 7.14, 3.04], [7.58, 1.32, 1.23], [9.5, 0.05, 2.89], [1.77, 8.51, 4.62], [6.7, 0.54, 3.79], [5.08, 9.78, 8.11], [2.5, 4.04, 6.67], [6.63, 9.06, 2.14], [2.93, 1.55, 6.13], [6.21, 4.79, 9.07], [5.41, 5.17, 1.44], [8.17, 6.41, 2.65], [8.51, 2.87, 9.31], [2.71, 9.16, 7.26], [5.04, 4.62, 5.99], [4.18, 9.88, 4.97], [2.65, 6.97, 8.9], [3.61, 8.75, 10.16], [5.76, 2.61, 10.22], [9.67, 0.37, 8.36], [9.65, 8.69, 1.31], [7.51, 9.93, 6.44], [8.2, 8.07, 7.91], [3.89, 6.8, 6.88], [6.81, 1.2, 8.42], [9.65, 2.6, 2.66], [6.27, 2.95, 2.95], [1.58, 0.7, 3.21], [5.6, 5.64, 3.74], [1.8, 3.58, 2.05], [8.63, 5.13, 7.97], [2.18, 0.71, 0.85], [9.31, 8.6, 4.86], [0.97, 5.07, 8.73], [7.85, 4.18, 4.31], [3.36, 6.3, 4.24], [5.68, 7.33, 9.07]], "Ta": [[7.07, 4.89, 2.68], [8.03, 10.13, 8.33], [2.21, 5.8, 7.4], [7.74, 8.17, 5.89], [2.47, 9.97, 5.69], [7.35, 6.46, 8.77]], "Ti": [[8.03, 9.84, 1.44], [5.54, 9.59, 3.7], [4.83, 4.21, 10.4], [1.4, 4.85, 0.41], [0.04, 7.13, 4.8], [2.86, 2.21, 2.77], [8.78, 4.66, 5.95], [7.0, 2.24, 4.61], [1.13, 0.82, 9.44], [10.16, 1.2, 4.18], [3.96, 5.01, 2.95], [0.59, 10.24, 1.76], [2.47, 7.52, 3.08], [5.15, 6.32, 5.55], [1.27, 2.4, 6.36], [5.66, 1.78, 1.55], [8.94, 2.58, 0.8], [6.87, 3.1, 8.31], [1.81, 8.05, 10.17], [3.61, 9.89, 1.26], [0.28, 4.0, 3.18], [4.25, 2.99, 6.2], [9.52, 6.85, 1.4], [4.77, 0.98, 8.94], [10.02, 3.79, 8.56], [4.21, 8.2, 8.4]]}}, "density": {"method": "The volume that VASP's r²SCAN+rVV10 gave after the learned potential's quench.", "known_error": "It was 4% from the measured density (root mean square) in 45 oxide glasses and dense films.", "g_per_cm3": 5.0}, "thermal_conductivity": {"method": "Calculated by the harmonic theory of Allen and Feldman, in r²SCAN+rVV10 without spin, by our plane-wave PAW DFT code. That relaxed the cell's atoms again at its volume, to 0.003 eV/Å, and found its force constants by perturbation theory, at 500 eV and Γ. They were interpolated to 4×4×4 wavevectors, with the long-ranged forces of the Born charges. A mode's diffusivity sums its couplings to the others by the heat flux, and we gave that sum's delta function a Gaussian's standard deviation of 1.2 meV, which is four spacings of the lower half of the modes. The modes have Bose–Einstein statistics, and the structure is frozen at every temperature. Anharmonicity, the long free paths of sound waves, any electrons' heat and a film's interfaces are left out.", "known_error": "It usually reads low, and it failed its check on films. For about 55 bulk oxide glasses at room temperature, it gave a median 0.8 of the measured value, and 0.65 to 1.1 for eight in ten. About a quarter of those were measured as diffusivities, which we multiplied by our own heat capacities. For 19 oxide and nitride films the median was 0.8 too, but that range was 0.5 to 1.6, and it predicted the changes between one laboratory's films no better than assuming none. In–Zn and In–Ga–Zn oxides read 0.45 to 0.75, and no oxide of Hf or Zr could be checked. Other temperatures are nearly unchecked, and the cold values can be much lower still, as Si₃N₄'s was at 100 K.", "at_300_k_w_per_m_k": 1.09, "along_x_y_and_z_at_300_k_w_per_m_k": [1.13, 1.09, 1.05], "by_temperature_w_per_m_k": {"100 K": 0.473, "150 K": 0.703, "200 K": 0.874, "250 K": 0.998, "300 K": 1.09, "400 K": 1.2, "500 K": 1.27, "600 K": 1.31}}, "dielectric_response": {"method": "Perturbation theory in r²SCAN+rVV10 by our DFT code, on a shifted 2×2×2 mesh, with the ions' part from the harmonic modes at Γ. One soft mode can dominate that part in a cell.", "known_error": "These weren't themselves checked against measurements. In 356 oxide cells both constants were a median 2% above those of a method in VASP, whose static constant erred by about 25% against measured oxides. That one was 1.6 to 1.8 times too high for five of nine films with much La or Zr, and only 0.4 to 0.6 of the four highest measured constants, those of Nb₂O₅, SrTa₂O₆, LaLuO₃ and a bismuth borate.", "electronic_dielectric_constant": 5.56, "static_dielectric_constant": 29.5, "mean_born_charges_e": {"O": -2.66, "Ta": 6.35, "Ti": 5.38}}, "run_times": ["r²SCAN+rVV10 relaxation, perturbation theory with a field and Allen–Feldman sums in our DFT code (99 atoms): 502 s on 16 vCPUs (AMD EPYC)."]}